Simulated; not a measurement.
{"formula": "Li", "space_group": "Im-3m", "property": "the elastic constants, and the bulk, shear and Young's moduli", "method": {"name": "small strains, starting from the crystal as relaxed in vdW-DF3-opt2", "program": "VASP 6.6.1", "run_in": "vdW-DF3-opt2", "as_run": ["VASP strained the relaxed crystal, in vdW-DF3-opt2."], "in_general": "The cell is strained slightly along each independent direction, its atoms are relaxed, and the elastic constants are read from the stresses, in the ground state's own method and magnetic order. The moduli are Hill's means for a dense polycrystal at 0 K. They say how a perfect crystal gives at first, and nothing of when it yields or breaks. Our DFT code, VASP or ABINIT gives the forces and stresses, and our own scripts fit the constants to them. Outside our DFT code they also relax the atoms, and they correct VASP's stress for its cutoff."}, "notes": ["VASP strained the relaxed crystal, in vdW-DF3-opt2."], "caution": "Some of these results are doubtful; see the notes after them.", "values": {"bulk_modulus_in_GPa": 14, "shear_modulus_in_GPa": 4.4, "Young's_modulus_in_GPa": 12}, "structure": {"cell": {"a": 3.417}, "sites": [["Li", "2a", 0, 0, 0]], "relaxed_in": "vdW-DF3-opt2", "starting_structure": "a measured one from the Crystallography Open Database"}, "notes_on_the_results": {"notes": ["Elastic constants in GPa (atoms relaxed under strains of about 2%): C₁₁ = 15.0, C₁₂ = 13.6, C₄₄ = 11.4.", "A polycrystal, by Hill's mean: bulk modulus 14.0 GPa, shear modulus 4.4 GPa, Young's modulus 12.0 GPa, Poisson's ratio 0.36. The crystal is so anisotropic that the mean is only a rough guide, since Reuss's and Voigt's bounds put the shear modulus between 1.7 and 7.1 GPa."]}, "run_times": {"this_calculation": ["The learned potential PET-OMat, finite-difference Hessian to precondition DFT's relaxation, 2 runs (1 atom): 1 s each on 4 vCPUs (AMD EPYC).", "VASP, vdW-DF3-opt2 relaxation in a fixed cell for the elastic constants, 2 runs (1 atom, 28×28×28 k-mesh, 1 step): 90 to 99 s each on 4 vCPUs (Intel Xeon).", "Together these used 13 vCPU-minutes."]}}